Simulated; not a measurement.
{"formula": "Ba2Ca3Al5Sn", "space_group": "P-6m2", "property": "plasma frequency and Fermi velocity", "method": {"name": "r²SCAN", "program": "The DFT code and BoltzTraP2 26.3.1", "known_error": "In our tests on 28 metals, its plasma frequencies missed the measured ones by 13% in the median and were mostly too high, most of all in the magnets Fe and FeSn, at 1.7 and 2.6 times the measured."}, "notes": ["BoltzTraP2 interpolated the bands from 150 irreducible k-points. The sums over the Fermi surface are at 300 K, without spin–orbit coupling. The plasma frequency is Drude's, unscreened. All electrons are taken to have one mean free path λ, which isn't calculated. Correlations that make electrons heavier are left out."], "structure": {"cell": {"a": 5.752, "c": 10.769}, "sites": [["Ba", "2g", 0, 0, 0.1928], ["Ca", "1c", "1/3", "2/3", 0], ["Ca", "2i", "2/3", "1/3", 0.3364], ["Al", "2h", "1/3", "2/3", 0.3086], ["Al", "3k", 0.1604, 0.8396, 0.5], ["Sn", "1e", "2/3", "1/3", 0]], "relaxed_in": "r²SCAN", "starting_structure": "a calculated one from the Open Quantum Materials Database"}, "values": {"plasma_frequency_eV": 2.15, "rms_fermi_velocity_1e5_m_per_s": 4.43, "resistivity_times_mean_free_path_1e-16_ohm_m2": 49.4, "lowest_plasma_frequency_eV": 1.49, "highest_plasma_frequency_eV": 2.41, "resistivity_times_mean_free_path_along_best_axis_1e-16_ohm_m2": 39.1, "resistivity_times_mean_free_path_along_worst_axis_1e-16_ohm_m2": 105}, "ground_state": {"method": "r²SCAN", "program": "dft", "energy_above_hull_meV_per_atom": 25, "magnetic_order": "none"}, "notes_on_the_results": {"notes": ["The plasma frequency is 2.41 eV in the ab plane and 1.49 along c, with a root mean square of 2.15. On their own k-mesh, these sums have 0.25 states per eV and atom at the Fermi level.", "The resistivity times λ is 39.1 × 10⁻¹⁶ Ω m² in the ab plane and 105 along c, with a harmonic mean of 49.4."]}, "run_times": {"this_property": ["r²SCAN single point with band energies (11 atoms, 196 k-points, bands at 30 k-points): 17 s on 4 vCPUs (AMD EPYC).", "r²SCAN single point with band energies, 4 runs (11 atoms, 196 k-points): from 12 s (bands at 150 k-points) to 22 s (bands at 320 k-points) on 16 vCPUs (AMD EPYC), summing to 69 s.", "BoltzTraP2, band interpolation and Boltzmann transport, 3 runs (11 atoms, 5 bands): from 3 s (30 irreducible k-points) to 4 s (76 irreducible k-points) on 4 vCPUs (AMD EPYC), summing to 10 s.", "Together these used 20 vCPU-minutes."]}}